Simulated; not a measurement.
{"formula": "Hf2CoIn", "space_group": "C2/m", "property": "magnetic ground state among collinear orders", "method": {"name": "r²SCAN", "program": "dft", "known_error": "On metals of V to Ni other than oxides and halides in our tests, it told rightly whether a magnet has a net moment or is an antiferromagnet in 82 of 96, made strong magnets' net moments 14% too large on average, and gave moments to 13 of 22 that have no magnetic order. Its competing phases and elements may have used any of our builds. Put on one zero, their energies agreed within 0.13 meV per atom in nine of ten, but about one magnetic run in fifty ended in another state."}, "notes": ["The values leave out spin–orbit coupling.", "r²SCAN puts the magnetic metals Cr, Fe and Co too low in energy beside many of their compounds, so one that has been made can seem unstable, most of all where that element is among its competing phases."], "structure": {"cell": {"a": 13.152, "b": 3.312, "c": 7.121, "beta": 96.43}, "sites": [["Hf", "4i", 0.0536, 0, 0.3083], ["Hf", "4i", 0.2322, 0, 0.6771], ["Co", "4i", 0.4062, 0, 0.4205], ["In", "4i", 0.3867, 0, 0.0371]], "relaxed_in": "r²SCAN", "starting_structure": "a calculated one from the Open Quantum Materials Database"}, "values": {"magnetic_order": "none", "kind_of_order_is_decided_in_this_method": true, "net_moment_μB_per_formula_unit": 0.0}, "ground_state": {"method": "r²SCAN", "program": "dft", "energy_above_hull_meV_per_atom": 52}, "notes_on_the_results": {"notes": ["No lower state came from starting with parallel or opposed spins. The first, coarse run had moments, which died in the relaxation."]}}